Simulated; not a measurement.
{"formula": "CsNaGa2Cl8", "space_group": "R-3", "property": "orbital make-up of the electronic states", "method": {"name": "r²SCAN+rVV10, with Löwdin's projections of the states", "program": "our DFT code", "known_error": "In our tests on 61 crystals, our DFT code and VASP agreed within 0.05 eV on a centre and 1 point on a share nine times in ten, but another choice of orbitals often changes a share by 10 to 60% of itself, and typically moves a centre by 0.1 eV, or by 0.3 for an early metal's d and 0.7 for a metal's p."}, "notes": ["Our DFT code projects the states on free atoms' orbitals, made orthogonal by Löwdin's method, and our own script averages over energy, so counts and shares are approximate.", "A shell's centre is the mean energy of the middle 80% of its filled states, over all its element's atoms, and its marks are the means around their 10% and 90% points. Its count includes its share of the bonds, so a formally empty shell has one too.", "Energies are from the valence-band top, and states are counted down to −17 eV. A shell may have gaps between its marks, so its centre is a mean and needn't be a level. Weight in a distant band can pull a mark far out, and the centre too.", "The shares of the highest filled and the lowest empty state are means over any states that are degenerate with them. Those within 0.3 eV can differ, since a flatter band nearby can outweigh that state.", "The rest of the states lies in shells that aren't named, such as most elements' outer s, or in no orbital, as between the atoms. At the lowest empty state it is so large that the named shells are a poor description. Most metals' empty p shells aren't projected on, so their neighbours' counts and shares take in part of that weight.", "The empty d shell of Cs isn't projected on, so the other atoms' shares take in part of that weight.", "These states are calculated without spin–orbit coupling, which would split Cs 5p.", "The remaining notes are on the crystal's structure and ground state.", "The gap of a halide in r²SCAN+rVV10 is typically 25 to 35% too narrow, by our tests."], "values": {"filled_shells": {"Cs 5p": {"electrons_per_atom": 6.0, "centre_eV": -5.47, "lower_mark_eV": -5.5, "upper_mark_eV": -5.2}, "Ga 4s": {"electrons_per_atom": 0.8, "centre_eV": -7.3, "lower_mark_eV": -14.1, "upper_mark_eV": -4.8}, "Ga 4p": {"electrons_per_atom": 1.5, "centre_eV": null, "lower_mark_eV": null, "upper_mark_eV": -1.8}, "Cl 3p": {"electrons_per_atom": 5.5, "centre_eV": -1.08, "lower_mark_eV": -3.1, "upper_mark_eV": -0.1}}, "shares_within_0.3_eV_of_the_valence_band_top_percent": {"Cl 3p": 99, "the rest": 1}, "shares_within_0.3_eV_of_the_conduction_band_bottom_percent": {"Ga 4s": 35, "Cl 3p": 26, "Ga 4p": 1, "the rest": 38}, "shares_of_the_highest_filled_state_percent": {"Cl 3p": 98, "the rest": 1}, "shares_of_the_lowest_empty_state_percent": {"Ga 4s": 32, "Cl 3p": 21, "Ga 4p": 1, "the rest": 46}}, "structure": {"cell": {"a": 6.439, "c": 27.557}, "sites": [["Cs", "3a", 0, 0, 0], ["Na", "3b", 0, 0, 0.5], ["Ga", "6c", 0, 0, 0.25], ["Cl", "6c", 0, 0, 0.3293], ["Cl", "18f", 0.0015, 0.3541, 0.4413]], "relaxed_in": "r²SCAN+rVV10", "starting_structure": "a calculated one from the Alexandria database"}, "ground_state": {"method": "r²SCAN+rVV10", "program": "our DFT code", "energy_above_hull_meV_per_atom": 0, "magnetic_order": "none"}, "notes_on_the_results": {"notes": ["Part of Ga 4p lies far down, among the s bands, which pull its lower mark down to −14.2 eV, and can pull its centre too, which comes out at −6.47 eV, so neither is given as a value.", "The highest energy at which Cs 5p holds most of the states is −5.36 eV, and the next band begins 0.45 eV above that."]}, "run_times": {"this_property": ["Our DFT code, r²SCAN+rVV10 single point with density of states (12 atoms, 5×5×5 k-mesh, 10×10×10 k-mesh for the density of states): 32 s on 16 vCPUs (Intel Xeon)."]}}